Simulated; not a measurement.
{"formula": "AgCu2PS4", "space_group": "Pmn2_1", "property": "core-level binding energy in X-ray photoemission", "of": {"line": "Ag 3d5/2"}, "method": {"name": "HSE06 without the valence electrons' spin–orbit coupling, with a core electron taken out of one atom in a supercell of 32 atoms, and the valence electrons relaxed (ΔSCF)", "program": "dft", "known_error": "In our tests without moments, this calculation in HSE06 put 15 measured lines of elements past Ti too low by 0.4 to 2.8 eV, so only differences between one element's crystals should be set against measurements."}, "notes": ["The hole leaves the supercell charged. The DFT code adds 0.32 eV for its periodic images, with the electrons' permittivity of 7.6 to 8.1 that it gives in r²SCAN.", "Counted from the valence band's top, an energy tells as much of that top as of the atom's charge, and a spectrum that is counted from the Fermi level would lie higher.", "The energies are the calculation's own, with no measured line to set their scale. In the supercell, the DFT code's search for a lower state of the electrons was off. Satellites, vibrations and surfaces are left out.", "The remaining notes are on the crystal's structure and ground state.", "r²SCAN puts Cu's and Ag's filled d levels too high, so such a compound's gap is typically 0.6 to 1.1 eV too narrow, and can close."], "structure": {"cell": {"a": 7.634, "b": 6.267, "c": 6.176}, "sites": [["Ag", "2a", 0, 0.1481, 0], ["Cu", "4b", 0.2486, 0.3189, 0.501], ["P", "2a", 0, 0.813, 0.5087], ["S", "2a", 0, 0.1344, 0.5936], ["S", "2a", 0, 0.7789, 0.1741], ["S", "4b", 0.2204, 0.6624, 0.6334]], "relaxed_in": "r²SCAN", "starting_structure": "a calculated one from the Materials Project"}, "values": {"binding_energy_from_the_valence_band_top_eV": 365.39, "counted_from": "the valence band's top"}, "ground_state": {"method": "r²SCAN", "program": "dft", "energy_above_hull_meV_per_atom": 0, "magnetic_order": "none"}, "notes_on_the_results": {"notes": ["The same calculation in plain r²SCAN gives 368.24 eV. Part of that difference is the core's own, and alike in all of the element's crystals."]}, "run_times": {"this_property": ["HSE06 single point (16 atoms, 32 k-points): 23 s on 16 vCPUs (AMD EPYC).", "r²SCAN DFPT permittivity and Born charges with their ground state (16 atoms, 72 k-points, further k-points of its own for the field's response): 49 s on 16 vCPUs (AMD EPYC).", "pydefect, image-charge correction: 1 s on 4 vCPUs (AMD EPYC).", "HSE06 ΔSCF core-level binding energy from a ground state and a spin-polarised core-hole run (32 atoms, 16 k-points): 13 min on 16 vCPUs (AMD EPYC).", "r²SCAN single point (16 atoms, 32 k-points): 29 s on 4 vCPUs (Intel Xeon).", "r²SCAN ΔSCF core-level binding energy from a ground state and a spin-polarised core-hole run (32 atoms, 16 k-points): 32 s on 16 vCPUs (AMD EPYC).", "Together these used 4.0 vCPU-hours."]}}